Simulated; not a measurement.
{"fragment": "CH3", "formula": "CH3", "covered_by": "iPr-amd*, 2 in the cell, or 1.1 a nm²", "abbreviations": {"iPr-amd": "N,N'-diisopropylacetamidinate, C8H17N2"}, "face": "θ-CuAl₂(001)", "about": "Part of a network of reactions for the thermal atomic layer deposition of CuAl2 on itself. The slab was cut from the crystal at rev-vdW-DF2's lattice (a = 6.044, c = 4.870 Å), and is 7.1 Å thick, with its lowest 55% of atoms held and Al outermost. In rev-vdW-DF2 it had the lowest surface energy of 29 endings of 9 low-index faces that aren't polar, each in its smallest cell, at chemical potentials midway between those of the film's equilibria with its two neighbouring solids. In rev-vdW-DF2's tests of this slab with Cl, CO and an adatom, a finer k-mesh than the energies' moved an energy of adsorption by up to 0.07 eV (5.8%), a wider cell (where the site was the same) by 0.02 eV (1.8%), and more held layers by 0.10 eV (8.0%), where the percentages are of those energies' mean size. The film is taken to be this form of the crystal, though it may grow in another, or be amorphous.", "method": "Plane-wave PAW DFT in our DFT code. rev-vdW-DF2 made the structures and vibrations, from starts that learned potentials proposed, and r²SCAN+rVV10, optB88-vdW and RPBE are single points on those structures. optB88-vdW is close kin to rev-vdW-DF2, so their agreement shows little. RPBE has no dispersion, so it binds large fragments too weakly, to the slab and to each other. A star marks what is adsorbed. Energies are electronic, with no zero-point energy unless they say so. PET-MAD ran with D3 dispersion. The slab is Al80Cu30, with its lowest 60 atoms held, in a cell of 1.83 nm² by 25 Å, with a dipole correction. Its k-mesh is 2×2 shifted for structures and 3×3 for energies, which are extrapolated from a Gaussian smearing of 0.2 eV. Each energy had a search for lower electronic states. rev-vdW-DF2's also tested for a magnet, and the other methods have spin only where it found one. In a bond or a structure the slab's atoms are marked (s) and the layer's (l), and z is from the slab's highest atom under the layer alone. Atoms count as bonded within 1.22 times the sum of their covalent radii plus 0.1 Å, and hollows of different stacking aren't told apart. Wavenumbers are with the slab held still, so by the reduced mass the stretch of a bond to one of its atoms is too low, by up to about half where that atom is much the lighter. The layer is held still too, so the stretch of a heavy atom's bond to one of its light atoms can be several times too low. The layer's copies are spectators, and whatever the equation names is added to them. Every structure has that same count, which stay whole on the slab but are arranged anew, and its energy is taken against the layer alone, as its own search arranged it, which needn't be the lowest way. What is added can squeeze the spectators into the rest of a small cell, which can cost more than on a wide face at this coverage. Only a metal atom that is added, bare or in a complex, may bond to spectators, and not if one of its ligands is their like. Any other bond to one counts as another species, and so as another step. Whether such a layer would form, or last at a process's temperature, isn't tested here.", "the_layer_alone_in_rev-vdW-DF2": {"copies_by_their_bonds": {"N to 1 Al (×2)": 2}}, "known_errors": ["Against 9 binding energies of H, O and small molecules on Ru, Rh and Ir, derived from measurements, the mean absolute error was 0.33 eV (29% of the mean size) in rev-vdW-DF2, 0.49 (43%) in r²SCAN+rVV10, 0.33 (29%) in optB88-vdW and 0.29 (25%) in RPBE. In rev-vdW-DF2, all of them were too strong. RPBE's error is mostly that of NH₃ and two alkanes, which it binds too weakly or not at all. In rev-vdW-DF2, 7 differences between them of over 0.2 eV (0.61 on average) were 25% off, and 100% had the right sign. So rev-vdW-DF2 missed our pass mark (0.2 eV and 25%, with differences under 50% off and 85% right in sign). Trends between faces are barely tested. No measured case had a halogen, a precursor or a large ligand, or was on Mo or a compound.", "That check is of clean faces. Among spectators only two values were checked, water's binding among O on Ru and CO's barrier to burning among O on Rh (with 0.44 of a layer, against the measured 0.5), and the mean absolute error was 0.18 eV (20% of the mean size) in rev-vdW-DF2, 0.33 (37%) in r²SCAN+rVV10, 0.18 (21%) in optB88-vdW and 0.27 (30%) in RPBE. These are too few for a pass.", "A lower arrangement may exist. A fragment that is no step's reactant has seldom had such a start.", "Of 161 random states and tops on covered faces, a search twice as long from another seed found one lower by over 0.1 eV for 29 (18%), by 1.12 eV at most, and only a higher one for 25. It found one for 1 of the 2 that had none.", "In 14 random cases with no spin in the narrower cells, VASP's r²SCAN+rVV10 gave the saddles' heights over their two ends within 0.008 eV of this program's on average (1.0% of their mean size), and 0.04 eV at worst."], "search": "The learned potential PET-MAD relaxed 122 starts, and then 64 changes to the lowest. Some were set aside, as a spectator broke up (4 starts). Another learned potential relaxed the lowest again. DFT relaxed 4 of the proposed structures.", "reaction": "CH3(g) → CH3*", "its_energy_eV": {"covered": {"rev-vdW-DF2": -2.33, "r²SCAN+rVV10": -2.14, "optB88-vdW": -2.38, "RPBE": -1.95, "range": "0.43 eV, 20% of their mean size (0.24 eV without RPBE)", "signs": "agree"}, "clean": {"rev-vdW-DF2": -2.27, "r²SCAN+rVV10": -2.11, "optB88-vdW": -2.3, "RPBE": -1.95}}, "rise_from_the_clean_face_eV": {"rev-vdW-DF2": -0.06, "r²SCAN+rVV10": -0.04, "optB88-vdW": -0.08, "RPBE": 0.0, "range": "0.08 eV, of values near zero (0.04 eV without RPBE)", "signs": "too near zero to tell"}, "in_rev-vdW-DF2": {"bonded": "C to 1 Al", "bonded_on_the_clean_face": "C to 1 Al", "bonds_to_the_slab_Å": {"C1–Al(s)": [2.01]}, "own_bonds_Å": {"C1–H2": 1.1, "C1–H3": 1.1, "C1–H4": 1.1}, "bader_charge_e": -0.75, "bader_charges_e": {"C1": -0.68, "H2": -0.02, "H3": -0.03, "H4": -0.03}, "work_function_eV": {"the_layer_alone": 2.96, "with_it": 3.05}, "to_the_nearest_spectators_Å": ["H3–H(l) 2.89", "H4–H(l) 3.12"], "structure_Å": "C1 0.00 0.00 2.09; H2 -0.99 -0.21 2.52; H3 0.71 -0.73 2.50; H4 0.31 1.00 2.41; Al(s) -0.09 -0.22 0.09; H(l) 2.50 -2.77 3.51; H(l) -0.16 3.91 3.43"}, "notes": ["Some of the clean face's values are from a cell of another width."], "run_times": ["a search for a fragment's layers with the learned potential PET-MAD (245 atoms): 4,345 s on 16 vCPUs (AMD EPYC).", "anneals by molecular dynamics, and relaxations with a learned potential, and not DFT (164 atoms): 120 s on one shared H100.", "relaxations with a learned potential, and not DFT, 2 runs (164 to 168 atoms): 2 s each on one shared H100.", "rev-vdW-DF2 relaxation of a slab in our DFT code, 9 runs (164 to 168 atoms): 221 to 1,266 s each on 16 vCPUs (AMD EPYC, Intel Xeon).", "rev-vdW-DF2 single point on a slab in our DFT code, with a search for lower electronic states, 4 runs (164 to 168 atoms): 42 to 429 s each on 16 vCPUs (AMD EPYC, Intel Xeon).", "a search for a fragment's poses with the learned potential PET-MAD (114 atoms): 247 s on 16 vCPUs (Intel Xeon).", "a search for a fragment's poses among spectators with the learned potential PET-MAD (168 atoms): 1,352 s on 16 vCPUs (Intel Xeon).", "r²SCAN+rVV10 single point on a slab in our DFT code, with a search for lower electronic states, 2 runs (164 to 168 atoms): 279 to 453 s each on 16 vCPUs (AMD EPYC, Intel Xeon).", "optB88-vdW single point on a slab in our DFT code, with a search for lower electronic states, 2 runs (164 to 168 atoms): 101 to 227 s each on 16 vCPUs (Intel Xeon).", "RPBE single point on a slab in our DFT code, with a search for lower electronic states, 2 runs (164 to 168 atoms): 65 to 119 s each on 16 vCPUs (AMD EPYC, Intel Xeon).", "rev-vdW-DF2 force constants of an adsorbate by finite differences in our DFT code (168 atoms): 600 s on 16 vCPUs (AMD EPYC)."]}